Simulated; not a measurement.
{"formula": "YAgP2", "space_group": "P4/nmm", "property": "Bader charges", "method": {"name": "r²SCAN, with Bader's analysis of the density", "program": "our DFT code", "known_error": "In our tests on over 100 crystals, our DFT code's and VASP's mean charges of an element differed by 0.01 e in the median, and by about 0.3 e at most, in perchlorates, where our DFT code's match a calculation with all the electrons."}, "notes": ["Sites are numbered by element in the order of the structure's list, and are given only where an element's atoms differ by 0.05 e or more.", "A Bader charge is not an oxidation state: in a salt it's usually smaller, and in an alloy it also counts how the atoms share the space.", "Our own script averages the atoms' charges, and gives any maximum of the density on a bond between two like atoms of a non-metal or metalloid to those atoms.", "Electrons between the atoms, as in an electride, count as an atom's unless the density has a maximum there."], "structure": {"origin_choice": 2, "cell": {"a": 3.818, "c": 10.317}, "sites": [["Y", "2c", 0.25, 0.25, 0.2803], ["Ag", "2a", 0.75, 0.25, 0], ["P", "2b", 0.75, 0.25, 0.5], ["P", "2c", 0.25, 0.25, 0.817]], "relaxed_in": "r²SCAN", "starting_structure": "a calculated one from the Alexandria database"}, "values": {"mean_charges_e": {"Y": 1.82, "Ag": 0.08, "P": -0.95}, "charges_of_unlike_sites_e": {"P1": -0.69, "P2": -1.21}, "mean_basin_volumes_Å3": {"Y": 14.5, "Ag": 16.5, "P": 22.1}}, "ground_state": {"method": "r²SCAN", "program": "our DFT code", "energy_above_hull_meV_per_atom": 135, "magnetic_order": "none"}, "run_times": {"this_property": ["Our DFT code, r²SCAN single point with Bader charges (8 atoms, 588 k-points): 30 s on 4 vCPUs (Intel Xeon)."]}}